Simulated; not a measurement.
{"formula": "Ti3Pd2Si3", "space_group": "Cmcm", "property": "electric field gradients and quadrupole couplings", "method": {"name": "r²SCAN", "program": "our DFT code", "known_error": "In our tests on 74 crystals, 83 quadrupole couplings of various elements lay typically 10% from the measured ones, and within 25% four times in five, though small ones can be far off."}, "notes": ["The gradients are for atoms at rest. Vzz is the tensor's principal value of largest size. A coupling is the size of eQVzz/h, for the isotope's tabulated quadrupole moment Q (Stone, IAEA, INDC(NDS)-0833, 2021). A site's number counts its element's sites in the structure's order.", "The gradient at Pd is what is left of large parts that cancel. In our repeats of gradients over 0.3 × 10²¹ V/m² that passed our other checks, our DFT code's and VASP's sizes differed by over a quarter at 3 of 36 sites of Pd and 12 of 55 of Pt."], "caution": "Some of these results are doubtful; see the notes after them.", "structure": {"cell": {"a": 3.761, "b": 10.182, "c": 12.52}, "sites": [["Ti", "4c", 0, 0.1347, 0.25], ["Ti", "8f", 0, 0.4406, 0.1221], ["Pd", "8f", 0, 0.2734, 0.5887], ["Si", "4c", 0, 0.8581, 0.25], ["Si", "8f", 0, 0.0982, 0.0437]], "relaxed_in": "r²SCAN", "starting_structure": "a guess, made by putting other elements into a known structure and scaling its cell"}, "values": {"sites": {"Ti1": {"Vzz_1e21_V_per_m2": -3.11, "asymmetry": 0.09, "Vzz_axis": "along c (towards a neighbouring Si)", "isotope": "49Ti", "quadrupole_coupling_size_MHz": 18.6, "highest_NQR_line_MHz": 3.98}, "Ti2": {"Vzz_1e21_V_per_m2": -1.37, "asymmetry": 0.52, "Vzz_axis": "at 46° to its shortest bond (to Si)", "isotope": "49Ti", "quadrupole_coupling_size_MHz": 8.17, "highest_NQR_line_MHz": 1.7}, "Pd": {"Vzz_1e21_V_per_m2": -2.41, "asymmetry": 0.01, "isotope": "105Pd", "quadrupole_coupling_size_MHz": 38.5, "highest_NQR_line_MHz": 11.5}, "Si1": {"Vzz_1e21_V_per_m2": 1.92, "asymmetry": 0.72}, "Si2": {"Vzz_1e21_V_per_m2": -0.87, "asymmetry": 0.93}}}, "ground_state": {"method": "r²SCAN", "program": "our DFT code", "energy_above_hull_meV_per_atom": 67, "magnetic_order": "none"}, "notes_on_the_results": {"notes": ["At Pd, Si1 and Si2, a coarser mesh of k-points may change the gradient by up to a quarter, or by 0.04 × 10²¹ V/m² where it is small.", "Where the asymmetry is near 1, Vzz's sign and axis say little."]}, "run_times": {"this_property": ["Our DFT code, r²SCAN single point with electric field gradients, 2 runs (16 atoms): 11 s (450 k-points) and 21 s (882 k-points) on 16 vCPUs (AMD EPYC)."]}}